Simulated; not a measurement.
{"formula": "LiBiO2", "space_group": "Ibam", "property": "band gap under pressure", "method": {"name": "r²SCAN+rVV10, from cells of slightly less and more volume with the shape and atoms relaxed, at 0 K", "program": "dft", "known_error": "In our tests of r²SCAN on nine mostly stiff crystals without moments, the gap's dE/d ln V was on average 1.0 eV from the measured one and its dE/dP 7 meV per GPa, though a soft crystal's error per GPa can be many times that."}, "notes": ["Its molecules, chains or layers are only weakly bound to one another, so the modulus, and any slope per GPa, is rough.", "The slopes leave out spin–orbit coupling, which can change them.", "The remaining notes are on the crystal's structure and ground state.", "Without spin–orbit coupling, a wide gap in r²SCAN+rVV10 of an oxide of Bi is typically within about 10% of the measured edge of absorption.", "With spin–orbit coupling a gap in r²SCAN+rVV10 is usually too narrow, so it needn't be nearer the real one than the gap without."], "caution": "Some of these results are doubtful; see the notes after them.", "structure": {"cell": {"a": 5.301, "b": 18.138, "c": 4.658}, "sites": [["Li", "8g", 0, 0.2488, 0.25], ["Bi", "8j", 0.2434, 0.0896, 0], ["O", "8j", 0.153, 0.9167, 0], ["O", "8j", 0.2462, 0.7021, 0]], "relaxed_in": "r²SCAN+rVV10", "starting_structure": "a calculated one from the Materials Project"}, "values": {"gap_slope_with_pressure_meV_per_GPa": -47.4, "gap_slope_with_log_volume_eV": 2.59, "least_direct_gap_slope_with_log_volume_eV": 2.28, "hydrostatic_bulk_modulus_GPa": 54.6}, "ground_state": {"method": "r²SCAN+rVV10", "program": "dft", "energy_above_hull_meV_per_atom": 0, "band_gap_eV": 2.56, "band_gap_with_spin_orbit_eV": 2.41, "magnetic_order": "none"}, "notes_on_the_results": {"notes": ["With 2% less and more volume (steps of 0.02 in ln V), and the shape and atoms relaxed, the pressure changes by +1.19 and −0.99 GPa, which is a bulk modulus of 54.6 GPa. Each 1% of volume changes a by 0.33%, b by 0.51% and c by 0.16%.", "The r²SCAN+rVV10 gap changes by −51 meV when squeezed and by +53 meV when stretched, so dE/d ln V is 2.59 eV and dE/dP is −47.4 meV per GPa.", "The least direct gap changes by −45 meV when squeezed and by +46 meV when stretched, so its dE/d ln V is 2.28 eV and its dE/dP is −41.8 meV per GPa.", "Its elastic constants didn't settle whether the structure is mechanically stable, and these results are for it with its symmetry kept."]}, "run_times": {"this_property": ["r²SCAN+rVV10 relaxation in a fixed cell, 8 runs (16 atoms, 160 k-points): from 12 s (3 steps) to 26 s (6 steps) on 16 vCPUs (AMD EPYC), summing to 2.6 min.", "r²SCAN+rVV10 single point with band energies, 2 runs (16 atoms, 48 k-points, bands at 49 k-points): 8 s each on 16 vCPUs (AMD EPYC).", "r²SCAN+rVV10 single point with band energies (16 atoms, 48 k-points, bands at 30 k-points): 15 s on 4 vCPUs (AMD EPYC).", "Together these used 48 vCPU-minutes."]}}